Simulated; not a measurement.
{"material": "amorphous SiO₂/largely crystalline HfO₂ with an oxide layer of 75% Y and 25% Ga", "family": "dipole layers between amorphous silica and largely crystalline hafnia", "design": {"dopant": "Ga", "codopant": "Y", "share": 75}, "added_cations_1e14_per_cm2": {"Ga": 1.81, "Y": 5.44}, "method": "Learned potentials made this structure. NEP89 quenched the two films, and PET-MAD relaxed them, and then, with every mass set to 25 u, melted the middle of the stack at 5000 K, held it at 3200 K for 4.5 ps, cooled it to 1400 K in 9 ps and then to 100 K, and relaxed it. r²SCAN at 500 eV (PAW, Γ point, dipole correction) then relaxed it for up to 12 steps, towards 0.12 eV/Å. Atoms tagged 0 stayed where the potentials put them, and those tagged 2 moved as one body. The undoped stacks' and crystalline oxides' values were calculated beforehand in the DFT code, with the same PAW files. A threshold shift is the vacuum step of a blank, which is the same stack with a layer of HfO₂, less this stack's.", "check_against_measurements": "This method missed its check: for six elements, differences between mean shifts were 0.32 V off, where 0.25 was allowed and predicting no change gives 0.44. That supports a large change's direction, and not its size. The other quantities are unchecked. No measured shift was compared for Ga. Measured with Y alone, in other stacks: −0.14 V for 0.1 nm of its oxide, and −0.22 V for 0.7 nm (Zheng et al., IEEE Transactions on Electron Devices, 2022).", "limits": "There is no silicon channel, gate metal or fixed charge, and the layer was put at the interface by hand. The potentials have no explicit long-range electrostatics. PET-MAD's energies favour large dipoles more than r²SCAN's do, so it probably exaggerates differences between layers. The slab's free faces can set its gap. The melt's height is fixed by an assumed volume for each oxide, which the added thickness mostly repeats.", "note": "This is one small glass. Its step scatters from glass to glass by 0.6 to 1.2 V, depending on the layer, so only the mean of many is a prediction. A state's shares are as the DFT code divides it among the atoms, and another division would give other shares.", "zero_of_the_shifts": "The blank only adds HfO₂ to HfO₂, which should shift nothing, yet its vacuum step lies 0.26 ± 0.05 V from that of the stack with no layer, for an unknown cause. So the zero of these shifts is unsure by about that much, and those from the blank were mostly more negative than the measured ones. This layer's mean shift is negative from the blank and positive from the stack with no layer, so the calculation doesn't show which way it moves a threshold.", "threshold_shift_of_all_cells_V": {"mean": -0.229, "standard_error": 0.067, "cells": 128, "mean_from_the_stack_with_no_layer": 0.036}, "r2SCAN": {"vacuum_step_hafnia_less_silica_eV": -0.868, "slab_gap_eV": 3.925, "highest_filled_state_shares": {"O": 0.94, "Si": 0.0, "Hf": 0.06, "Y": 0.0, "Ga": 0.0}, "lowest_empty_state_shares": {"O": 0.55, "Si": 0.04, "Hf": 0.07, "Y": 0.15, "Ga": 0.19}, "threshold_shift_V": -0.13, "largest_force_left_eV_per_angstrom": 0.103, "dopants": {"Ga": {"effective_coordination_number": 3.93, "oxygen_bond_angstrom": 1.878, "share_of_its_oxygens_on_Si": 0.33, "share_of_its_oxygens_on_Hf": 0.33}, "Y": {"effective_coordination_number": 5.66, "oxygen_bond_angstrom": 2.294, "share_of_its_oxygens_on_Si": 0.54, "share_of_its_oxygens_on_Hf": 0.42}}, "Si_O_Si_bridges": 41, "oxygens_on_one_Si": 14, "O_O_bonds": 0}, "structure_from_the_learned_potentials": {"cell_angstrom": [10.5, 10.5, 29.0], "elements": "O O Si Si Si Si O Si O O O Si O O O O O O O O Si Si Si Si O O O O O O O Si O O O O O O Si O Si O O O Si Si Si Si O O Si Si Si O O O Si O O O O O O Si Si Si O O O O O O Hf O O O Hf O Hf O O Hf Hf O Hf O O O O Hf O Hf Hf O O O O O O O O O O O O O O O O Hf O O Hf Hf O Hf O O O O Hf Hf Hf O Hf Hf Hf Hf O O O O O O Hf O O O O Hf Hf O O Hf O O O O O Y Y Ga O Y O O O O Y O Ga Y O Y", "tags": "01000011111001110101001001000010001001101101101111101111101100010011000011211122222122212221112211222121211111121222211212121221121122211211212111111111111111111111", "positions_angstrom": [[1.488, 1.186, 6.846], [3.57, 1.493, 9.771], [5.208, 3.607, 6.19], [2.001, 6.512, 8.411], [0.108, 1.765, 7.541], [2.524, 10.424, 6.62], [9.885, 2.546, 11.186], [9.37, 0.231, 14.553], [2.377, 3.147, 11.475], [3.782, 1.147, 12.428], [9.269, 0.062, 10.353], [10.142, 4.735, 7.84], [2.964, 9.984, 8.139], [6.611, 9.697, 10.324], [4.209, 9.653, 10.297], [9.074, 9.484, 13.64], [0.076, 7.246, 5.047], [1.795, 0.492, 16.016], [6.92, 10.474, 6.059], [5.902, 9.381, 12.72], [5.449, 0.636, 6.393], [6.545, 5.991, 6.332], [6.144, 4.494, 14.052], [3.738, 6.014, 6.055], [5.057, 3.62, 7.807], [6.607, 3.892, 9.933], [7.717, 6.801, 5.576], [5.443, 2.107, 5.713], [2.614, 6.814, 5.222], [1.752, 9.341, 5.688], [2.53, 7.03, 9.848], [5.653, 4.68, 8.87], [9.348, 0.839, 7.031], [1.266, 7.563, 7.415], [8.475, 8.109, 10.869], [9.539, 5.99, 7.02], [3.376, 6.123, 7.64], [4.883, 7.462, 11.266], [9.732, 4.133, 10.634], [9.103, 8.836, 6.162], [5.393, 9.045, 11.205], [0.36, 1.749, 9.091], [10.342, 3.314, 7.06], [8.073, 1.266, 14.606], [6.957, 3.899, 11.493], [9.23, 7.217, 5.976], [2.818, 1.592, 11.233], [0.686, 10.018, 16.778], [4.535, 5.297, 9.868], [9.233, 4.348, 9.135], [10.469, 1.124, 10.507], [4.172, 0.146, 9.018], [3.746, 6.394, 10.76], [8.51, 4.532, 11.65], [0.545, 4.964, 10.986], [2.926, 5.662, 11.991], [1.745, 4.521, 12.025], [7.96, 9.428, 8.256], [1.368, 0.74, 11.207], [0.084, 1.177, 13.92], [6.523, 4.466, 5.764], [3.907, 4.44, 5.627], [3.986, 0.092, 5.873], [8.151, 9.375, 9.919], [1.427, 7.761, 5.798], [8.323, 10.082, 6.829], [7.042, 2.468, 12.226], [6.12, 4.915, 12.454], [5.176, 6.732, 5.865], [1.083, 5.178, 8.451], [6.45, 5.825, 7.982], [5.37, 0.556, 8.012], [7.297, 1.04, 19.574], [4.007, 6.375, 17.667], [7.476, 4.249, 22.131], [5.059, 0.523, 15.606], [6.166, 9.775, 16.958], [7.23, 6.397, 18.286], [7.477, 8.03, 23.51], [0.482, 6.783, 21.929], [3.977, 4.255, 22.141], [5.727, 5.366, 22.414], [3.975, 8.033, 23.516], [9.256, 8.039, 19.888], [5.727, 0.121, 22.423], [0.477, 4.254, 22.14], [9.226, 1.484, 23.903], [5.468, 0.234, 20.294], [2.226, 1.489, 23.91], [3.976, 2.785, 23.534], [5.727, 1.486, 23.9], [0.461, 7.087, 19.926], [7.266, 7.673, 19.806], [2.031, 2.761, 20.087], [2.227, 9.181, 23.947], [2.226, 3.933, 23.953], [4.257, 4.123, 18.801], [3.826, 1.141, 18.305], [9.223, 3.929, 23.952], [0.479, 9.508, 22.13], [3.969, 1.536, 21.947], [6.936, 8.238, 16.016], [2.225, 6.739, 23.894], [6.314, 4.272, 16.9], [7.475, 1.531, 21.945], [9.196, 0.692, 20.227], [8.164, 3.341, 18.731], [5.808, 5.633, 20.343], [2.806, 2.742, 15.845], [3.894, 2.333, 19.91], [7.063, 1.115, 17.543], [3.965, 6.784, 21.93], [7.379, 6.264, 16.152], [0.478, 8.031, 23.515], [5.729, 9.177, 23.942], [2.227, 0.127, 22.428], [7.477, 9.504, 22.124], [2.406, 7.956, 19.228], [2.16, 5.755, 15.802], [3.975, 9.508, 22.13], [2.219, 7.158, 17.208], [0.476, 2.784, 23.535], [3.91, 9.598, 19.434], [9.228, 6.734, 23.882], [0.654, 1.306, 19.719], [9.227, 5.365, 22.414], [2.226, 5.371, 22.419], [3.929, 6.289, 19.718], [5.109, 8.026, 19.891], [5.73, 3.931, 23.953], [8.719, 6.626, 14.611], [2.371, 0.151, 20.342], [5.725, 6.737, 23.881], [0.478, 1.536, 21.948], [7.476, 2.782, 23.531], [2.153, 5.653, 20.362], [1.091, 8.524, 16.338], [9.225, 9.174, 23.94], [9.617, 5.422, 20.217], [6.377, 4.338, 18.912], [9.228, 0.121, 22.423], [9.754, 10.439, 16.108], [7.475, 6.778, 21.926], [9.902, 4.42, 18.536], [0.714, 10.307, 18.33], [0.888, 4.326, 13.398], [7.673, 4.084, 14.514], [6.018, 2.658, 19.937], [5.748, 5.832, 14.912], [5.579, 1.169, 13.517], [9.146, 2.862, 13.35], [3.542, 1.096, 16.488], [0.146, 2.641, 18.292], [4.081, 4.538, 16.276], [4.32, 9.238, 17.505], [7.102, 9.435, 18.796], [5.13, 3.311, 14.426], [9.027, 5.058, 16.807], [7.845, 7.984, 12.999], [10.173, 3.218, 15.462], [1.148, 2.136, 15.254], [8.024, 2.804, 16.456], [0.669, 6.155, 18.076], [0.054, 5.44, 15.173]]}, "structure_after_r2SCAN": {"cell_angstrom": [10.5, 10.5, 29.0], "elements": "O O Si Si Si Si O Si O O O Si O O O O O O O O Si Si Si Si O O O O O O O Si O O O O O O Si O Si O O O Si Si Si Si O O Si Si Si O O O Si O O O O O O Si Si Si O O O O O O Hf O O O Hf O Hf O O Hf Hf O Hf O O O O Hf O Hf Hf O O O O O O O O O O O O O O O O Hf O O Hf Hf O Hf O O O O Hf Hf Hf O Hf Hf Hf Hf O O O O O O Hf O O O O Hf Hf O O Hf O O O O O Y Y Ga O Y O O O O Y O Ga Y O Y", "tags": "01000011111001110101001001000010001001101101101111101111101100010011000011211122222122212221112211222121211111121222211212121221121122211211212111111111111111111111", "positions_angstrom": [[1.488, 1.186, 6.846], [3.565, 1.483, 9.777], [5.208, 3.607, 6.19], [2.001, 6.512, 8.411], [0.108, 1.765, 7.541], [2.524, 10.424, 6.62], [9.857, 2.503, 11.177], [9.294, 0.185, 14.501], [2.384, 3.108, 11.515], [3.781, 1.068, 12.411], [9.296, 0.002, 10.348], [10.142, 4.735, 7.84], [2.964, 9.984, 8.139], [6.649, 9.652, 10.36], [4.244, 9.632, 10.271], [8.991, 9.456, 13.568], [0.076, 7.246, 5.047], [1.697, 0.434, 15.998], [6.92, 10.474, 6.059], [5.889, 9.338, 12.725], [5.449, 0.636, 6.393], [6.545, 5.991, 6.332], [6.078, 4.442, 14.02], [3.738, 6.014, 6.055], [5.057, 3.62, 7.807], [6.612, 3.881, 9.911], [7.717, 6.801, 5.576], [5.443, 2.107, 5.713], [2.614, 6.814, 5.222], [1.752, 9.341, 5.688], [2.525, 7.019, 9.852], [5.653, 4.68, 8.87], [9.348, 0.839, 7.031], [1.266, 7.563, 7.415], [8.496, 8.016, 10.795], [9.539, 5.99, 7.02], [3.376, 6.123, 7.64], [4.872, 7.439, 11.266], [9.721, 4.09, 10.631], [9.103, 8.836, 6.162], [5.399, 9.016, 11.206], [0.353, 1.735, 9.09], [10.342, 3.314, 7.06], [8.001, 1.222, 14.565], [6.941, 3.86, 11.474], [9.23, 7.217, 5.976], [2.815, 1.557, 11.242], [0.588, 9.934, 16.72], [4.531, 5.288, 9.864], [9.233, 4.341, 9.132], [10.468, 1.09, 10.502], [4.172, 0.146, 9.018], [3.735, 6.37, 10.766], [8.496, 4.496, 11.643], [0.547, 4.9, 10.972], [2.913, 5.626, 11.984], [1.732, 4.483, 12.036], [7.96, 9.428, 8.256], [1.369, 0.715, 11.198], [0.013, 1.14, 13.898], [6.523, 4.466, 5.764], [3.907, 4.44, 5.627], [3.986, 0.092, 5.873], [8.176, 9.326, 9.911], [1.427, 7.761, 5.798], [8.323, 10.082, 6.829], [7.02, 2.426, 12.191], [6.093, 4.873, 12.425], [5.176, 6.732, 5.865], [1.083, 5.178, 8.451], [6.45, 5.825, 7.982], [5.37, 0.556, 8.012], [7.167, 0.941, 19.537], [3.916, 6.299, 17.627], [7.339, 4.168, 22.079], [4.974, 0.462, 15.573], [6.06, 9.702, 16.931], [7.11, 6.326, 18.242], [7.34, 7.949, 23.458], [0.345, 6.702, 21.877], [3.84, 4.174, 22.089], [5.59, 5.285, 22.362], [3.838, 7.952, 23.464], [9.113, 7.942, 19.86], [5.59, 0.041, 22.371], [0.34, 4.173, 22.088], [9.09, 1.403, 23.851], [5.328, 0.155, 20.248], [2.089, 1.408, 23.858], [3.84, 2.704, 23.482], [5.59, 1.405, 23.848], [0.328, 7.014, 19.872], [7.119, 7.58, 19.772], [1.896, 2.662, 20.014], [2.09, 9.1, 23.895], [2.09, 3.853, 23.902], [4.143, 4.057, 18.784], [3.703, 1.062, 18.269], [9.086, 3.848, 23.9], [0.343, 9.427, 22.078], [3.832, 1.455, 21.895], [6.849, 8.176, 16.004], [2.088, 6.658, 23.842], [6.218, 4.194, 16.863], [7.338, 1.45, 21.893], [9.07, 0.603, 20.177], [8.069, 3.308, 18.684], [5.698, 5.566, 20.298], [2.726, 2.682, 15.832], [3.77, 2.269, 19.865], [6.97, 1.042, 17.505], [3.828, 6.703, 21.878], [7.292, 6.205, 16.125], [0.342, 7.95, 23.463], [5.592, 9.096, 23.89], [2.09, 0.046, 22.376], [7.34, 9.423, 22.072], [2.294, 7.867, 19.182], [2.096, 5.723, 15.754], [3.838, 9.428, 22.079], [2.149, 7.12, 17.16], [0.34, 2.703, 23.483], [3.78, 9.518, 19.395], [9.091, 6.653, 23.83], [0.525, 1.202, 19.66], [9.09, 5.284, 22.362], [2.089, 5.29, 22.367], [3.803, 6.2, 19.677], [4.978, 7.943, 19.852], [5.593, 3.85, 23.901], [8.644, 6.582, 14.578], [2.234, 0.057, 20.293], [5.588, 6.656, 23.829], [0.342, 1.455, 21.896], [7.34, 2.701, 23.479], [2.018, 5.577, 20.308], [0.996, 8.451, 16.252], [9.088, 9.094, 23.888], [9.516, 5.333, 20.158], [6.268, 4.261, 18.872], [9.091, 0.04, 22.372], [9.658, 10.361, 16.054], [7.338, 6.697, 21.875], [9.834, 4.34, 18.485], [0.596, 10.182, 18.281], [0.852, 4.305, 13.395], [7.599, 4.032, 14.499], [5.909, 2.566, 19.865], [5.666, 5.772, 14.879], [5.568, 1.116, 13.515], [9.099, 2.843, 13.346], [3.454, 1.025, 16.452], [0.006, 2.525, 18.211], [3.988, 4.487, 16.224], [4.205, 9.159, 17.463], [6.967, 9.354, 18.766], [5.061, 3.255, 14.364], [8.934, 5.01, 16.779], [7.836, 7.894, 12.931], [10.102, 3.184, 15.44], [1.062, 2.086, 15.26], [7.946, 2.739, 16.444], [0.577, 6.089, 18.006], [-0.016, 5.418, 15.171]]}, "run_times": ["melt and quench of 2 cells with the learned potential PET-MAD, 64 runs (164 atoms): 2,831 to 5,038 s each on 4 vCPUs (AMD EPYC, Intel Xeon).", "r²SCAN relaxation, 128 runs (164 atoms): 103 to 878 s each on 16 vCPUs (AMD EPYC, Intel Xeon).", "HSE06 single point, 4 runs (164 atoms): 434 to 702 s each on 16 vCPUs (AMD EPYC, Intel Xeon)."]}